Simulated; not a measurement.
{"series": "Binding of L, with a charge of −1, to give Au(I) with 3 × L, at a net charge of −2", "what_changes": "the ligand L", "about": "These values are gathered from the members' own records, and the series may have further members that aren't given here. A pair of members is compared in the methods that have both. The methods disagree on it if two put it in opposite orders, each by more than any stated margin, and it's otherwise too close to tell if one is within that margin. Signs are counted likewise. A percentage is null where the mean size is within the margin. Agreement between methods doesn't show that they're right.", "quantities": [{"quantity": "log₁₀ K of binding, with no outer waters", "methods_and_checks": ["Single points in def2-TZVPD and SMD water, with any CCSD(T) in a local approximation (DLPNO) and near its basis limit, on B3LYP-D4's structures and vibrations of the lowest forms that a learned potential proposed, at 25 °C. Each species' form was chosen by ωB97M-V, allowing for outer waters, and so needn't be its lowest without them, or in another method. Against 553 binding constants that were measured, or follow from measured constants, ωB97M-V's values with no outer waters were 9.3 powers of ten off on average (185% of their mean size), with a mean error of +9.3. The other methods' average misses were: PBE0-D3(BJ) 10.0, r²SCAN-D4 10.1, LC-ωPBE-D3(BJ) 10.4, CCSD(T) 9.1 (on 188). Between like-charged cases that differ only in the ion or the ligand, the 2741 changes were off by 121% of their measured mean size, and 93% of the 1754 of a power of ten or more had the right sign. Within one oxidation state, the 2708 changes were off by 120% of their measured mean size, and 93% of the 1736 of a power of ten or more had the right sign. The check of ωB97M-V, whose marks were 2 powers of ten, 50% and 85%, was missed."], "members": [{"member": "chloride, as Cl⁻", "note": "[AuCl₂]⁻ + Cl⁻ ⇌ [AuCl₃]²⁻.", "ωB97M-V": -9.2, "PBE0-D3(BJ)": -10.8, "r²SCAN-D4": -10.8, "LC-ωPBE-D3(BJ)": -10.7, "CCSD(T)": -12.5}, {"member": "iodide, as I⁻", "note": "[AuI₂]⁻ + I⁻ ⇌ [AuI₃]²⁻. Its record lists a doubt.", "ωB97M-V": -4.8, "PBE0-D3(BJ)": -5.3, "r²SCAN-D4": -5.7, "LC-ωPBE-D3(BJ)": -5.2, "CCSD(T)": -6.9}], "agreement": {"margin": 0.5, "all methods": {"on_each_member's_sign": {"agree": 2, "disagree": 0}, "on_each_pair's_order": {"agree": 1, "disagree": 0}}, "PBE0-D3(BJ) against ωB97M-V": {"on_each_member's_sign": {"agree": 2, "disagree": 0}, "on_each_pair's_order": {"agree": 1, "disagree": 0}, "mean_difference": -1.05, "mean_absolute_difference_as_percent_of_the_mean_size": 15.0, "mean_absolute_difference_in_changes_between_members_as_percent_of_their_mean_size": 25.0}, "r²SCAN-D4 against ωB97M-V": {"on_each_member's_sign": {"agree": 2, "disagree": 0}, "on_each_pair's_order": {"agree": 1, "disagree": 0}, "mean_difference": -1.25, "mean_absolute_difference_as_percent_of_the_mean_size": 17.9, "mean_absolute_difference_in_changes_between_members_as_percent_of_their_mean_size": 15.9}, "LC-ωPBE-D3(BJ) against ωB97M-V": {"on_each_member's_sign": {"agree": 2, "disagree": 0}, "on_each_pair's_order": {"agree": 1, "disagree": 0}, "mean_difference": -0.95, "mean_absolute_difference_as_percent_of_the_mean_size": 13.6, "mean_absolute_difference_in_changes_between_members_as_percent_of_their_mean_size": 25.0}, "CCSD(T) against ωB97M-V": {"on_each_member's_sign": {"agree": 2, "disagree": 0}, "on_each_pair's_order": {"agree": 1, "disagree": 0}, "mean_difference": -2.7, "mean_absolute_difference_as_percent_of_the_mean_size": 38.6, "mean_absolute_difference_in_changes_between_members_as_percent_of_their_mean_size": 27.3}}}, {"quantity": "the product's shortest bond from the centre to that ligand, in Å", "methods_and_checks": ["B3LYP-D4 in C-PCM water, with no outer waters. Each species' form was chosen by ωB97M-V, allowing for outer waters, and so needn't be its lowest without them, or in another method."], "members": [{"member": "chloride, as Cl⁻", "note": "In [AuCl₃]²⁻.", "B3LYP-D4": 2.526}, {"member": "iodide, as I⁻", "note": "In [AuI₃]²⁻.", "B3LYP-D4": 2.75}]}]}